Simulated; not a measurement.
{"formula": "LaOs2B2", "space_group": "Fddd", "property": "electric field gradients and quadrupole couplings", "method": {"name": "r²SCAN", "program": "dft", "known_error": "These runs use's own PAW data, which differ from the ground state's."}, "notes": ["The gradients are for atoms at rest. Vzz is the tensor's principal value of largest size. A coupling is the size of eQVzz/h, for the isotope's tabulated quadrupole moment Q (Stone, IAEA, INDC(NDS)-0833, 2021).", "Spin–orbit coupling is left out, which can move the gradients at and beside Os. In our tests it moved some heavy elements' by next to nothing, and Bi's in Bi₂Se₃ by over half.", "We haven't compared a gradient at Os with measurement, so the known error doesn't cover it."], "caution": "Some of these results are doubtful; see the notes after them.", "structure": {"origin_choice": 2, "cell": {"a": 6.581, "b": 9.183, "c": 10.181}, "sites": [["La", "8a", 0.125, 0.125, 0.125], ["Os", "16g", 0.125, 0.125, 0.4883], ["B", "16f", 0.125, 0.4442, 0.125]], "relaxed_in": "r²SCAN", "starting_structure": "a calculated one from the Materials Project"}, "values": {"sites": {"La": {"Vzz_1e21_V_per_m2": 4.96, "asymmetry": 0.28, "isotope": "139La", "quadrupole_coupling_size_MHz": 24.7, "highest_NQR_line_MHz": 5.26}, "Os": {"Vzz_1e21_V_per_m2": 38.0, "asymmetry": 0.44, "Vzz_axis": "at 66° to its shortest bond (to B)", "isotope": "189Os", "quadrupole_coupling_size_MHz": 791, "highest_NQR_line_MHz": 408}, "B": {"Vzz_1e21_V_per_m2": -1.15, "asymmetry": 0.78, "isotope": "11B", "quadrupole_coupling_size_MHz": 1.13, "highest_NQR_line_MHz": 0.617}}}, "ground_state": {"method": "r²SCAN", "program": "dft", "energy_above_hull_meV_per_atom": 0, "magnetic_order": "none"}, "notes_on_the_results": {"notes": ["By Löwdin's projections in the DFT code, Os's d orbitals hold 6.93 electrons, and dxy + dx²−y² − (dxz + dyz)/2 − dz² is −0.24, with z along the axis of Vzz. These counts move charge from anions to cations, so they compare only between sites with like neighbours, and to about 0.03 electron. A positive imbalance makes Vzz more positive, but uneven p orbitals, which aren't counted, often outweigh it.", "At La and B, a coarser mesh of k-points may change the gradient by up to a quarter, or by 0.04 × 10²¹ V/m² where it is small."]}, "run_times": {"this_property": ["r²SCAN single point with electric field gradients (10 atoms, 2,592 k-points): 84 s on 4 vCPUs (Intel Xeon).", "r²SCAN single point with electric field gradients on a coarser k-mesh as a check (10 atoms, 11×11×11 k-mesh): 34 s on 4 vCPUs (Intel Xeon).", "r²SCAN single point (10 atoms, 576 k-points): 27 s on 4 vCPUs (AMD EPYC).", "Together these used 9.7 vCPU-minutes."]}}